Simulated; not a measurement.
{"formula": "Mg3Nb6O11", "space_group": "P-3m1", "property": "core-level shift in X-ray photoemission", "of": {"line": "Mg 2p", "reference": "magnesium, in space group 194"}, "method": {"name": "r²SCAN without spin–orbit coupling, with a core electron taken out of one atom in a supercell of 120 atoms, and the valence electrons relaxed (ΔSCF). Our own script subtracts the reference crystal's result", "program": "VASP 6.6.1, with our DFT code and pydefect 0.10.1 for a charged supercell's images", "known_error": "In our tests on 16 lines of oxides with a gap, 11 shifts were 0.4 to 1.5 eV above the measured ones, by 1.1 on average, and the others, which were Ti's and those of the narrow-gap Bi₂O₂Se, were up to 0.8 below them."}, "notes": ["The hole leaves the supercell charged. The screening part includes a correction of +0.23 eV for its periodic images, with the electrons' permittivity of 5.0 to 7.7 that our DFT code gives in r²SCAN.", "Where Mg is bonded to oxygen or fluorine, as here, its line is less sure than usual. In our tests on oxides, a second code's shifts differed from VASP's by 0.3 to 0.5 eV.", "Counted from the valence band's top, as the known error's measurements of such crystals are too, a shift tells as much of that top as of the atom's charge. Counted from the Fermi level, as most spectra are, the line would lie higher by up to that top's real distance from the conduction band. The top is r²SCAN's, whose error differs between kinds of state, so a small shift between two crystals with unlike tops may be the functional's.", "The sites of Mg are numbered as the structure lists them, and a value without a site is the mean over its atoms.", "A positive shift is a higher binding energy than the reference's. The initial-state part is from the level's depth in the ground state, and the screening part is positive where the hole is screened less well than in the reference. Satellites, vibrations and surfaces are left out.", "The level's depth is from the crystal's own cell, and the screening part from two runs of the supercell with the same settings, with the hole and without. There the hole's atom is a species of its own, and the others may have softer PAW files.", "The reference was calculated at its measured structure."], "values": {"binding_energy_from_the_valence_band_top_eV": 50.37, "binding_energy_shift_eV": 0.87, "initial_state_part_eV": -0.93, "screening_part_eV": 1.8, "binding_energy_from_the_valence_band_top_by_site_eV": {"Mg1": 50.32, "Mg2": 50.4}, "binding_energy_shift_by_site_eV": {"Mg1": 0.82, "Mg2": 0.9}, "initial_state_part_by_site_eV": {"Mg1": -0.95, "Mg2": -0.91}, "screening_part_by_site_eV": {"Mg1": 1.77, "Mg2": 1.81}, "counted_from": "the valence band's top", "reference_counted_from": "the Fermi level"}, "structure": {"cell": {"a": 6.049, "c": 7.467}, "sites": [["Mg", "1a", 0, 0, 0], ["Mg", "2d", "1/3", "2/3", 0.0765], ["Nb", "6i", 0.1544, 0.8456, 0.653], ["O", "2d", "1/3", "2/3", 0.8123], ["O", "3f", 0.5, 0, 0.5], ["O", "6i", 0.1559, 0.8441, 0.1733]], "relaxed_in": "r²SCAN", "starting_structure": "a measured one from the Crystallography Open Database"}, "ground_state": {"method": "r²SCAN", "program": "our DFT code", "energy_above_hull_meV_per_atom": 0, "magnetic_order": "none"}, "notes_on_the_results": {"notes": ["The remaining notes are on the crystal's structure and ground state.", "At its size, the gap in r²SCAN is typically 20 to 40% too narrow, by our tests, and can be under half the real one."]}, "run_times": {"this_property": ["Our DFT code, r²SCAN DFPT permittivity and Born charges with their ground state (20 atoms, 144 k-points, 144-point k-mesh for the density and further k-points of its own for the field's response): 20 s on 16 vCPUs (AMD EPYC).", "pydefect, image-charge correction: 2 s on 4 vCPUs (AMD EPYC).", "Its runs, timed or not, include those on its reference."]}}